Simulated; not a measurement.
{"formula": "Y2Rh4Ga3Al", "space_group": "P-4m2", "property": "plasma frequency and Fermi velocity", "method": {"name": "r²SCAN", "program": "The DFT code and BoltzTraP2 26.3.1", "known_error": "In our tests on 28 metals, its plasma frequencies missed the measured ones by 13% in the median and were mostly too high, most of all in the magnets Fe and FeSn, at 1.7 and 2.6 times the measured."}, "notes": ["BoltzTraP2 interpolated the bands from 126 irreducible k-points. The sums over the Fermi surface are at 300 K, without spin–orbit coupling. The plasma frequency is Drude's, unscreened. All electrons are taken to have one mean free path λ, which isn't calculated. Correlations that make electrons heavier are left out."], "structure": {"cell": {"a": 4.22, "c": 9.952}, "sites": [["Y", "2g", 0, 0.5, 0.2354], ["Rh", "1a", 0, 0, 0], ["Rh", "1b", 0.5, 0.5, 0], ["Rh", "2g", 0, 0.5, 0.6294], ["Ga", "1c", 0.5, 0.5, 0.5], ["Ga", "2g", 0, 0.5, 0.8738], ["Al", "1d", 0, 0, 0.5]], "relaxed_in": "r²SCAN", "starting_structure": "a calculated one from the Alexandria database"}, "values": {"plasma_frequency_eV": 4.32, "rms_fermi_velocity_1e5_m_per_s": 5.29, "resistivity_times_mean_free_path_1e-16_ohm_m2": 14.5, "lowest_plasma_frequency_eV": 3.63, "highest_plasma_frequency_eV": 4.63, "resistivity_times_mean_free_path_along_best_axis_1e-16_ohm_m2": 12.5, "resistivity_times_mean_free_path_along_worst_axis_1e-16_ohm_m2": 21.5}, "ground_state": {"method": "r²SCAN", "program": "dft", "energy_above_hull_meV_per_atom": 61, "magnetic_order": "none"}, "notes_on_the_results": {"notes": ["The plasma frequency is 4.63 eV in the ab plane and 3.63 along c, with a root mean square of 4.32. On their own k-mesh, these sums have 0.45 states per eV and atom at the Fermi level.", "The resistivity times λ is 12.5 × 10⁻¹⁶ Ω m² in the ab plane and 21.5 along c, with a harmonic mean of 14.5."]}, "run_times": {"this_property": ["r²SCAN single point with band energies (10 atoms, 256 k-points, bands at 50 k-points): 21 s on 4 vCPUs (Intel Xeon).", "r²SCAN single point with band energies, 2 runs (10 atoms, 256 k-points): 10 s (bands at 126 k-points) and 24 s (bands at 320 k-points) on 16 vCPUs (AMD EPYC).", "BoltzTraP2, band interpolation and Boltzmann transport, 2 runs (10 atoms, 10 bands): 5 s (50 irreducible k-points) and 5 s (126 irreducible k-points) on 4 vCPUs (AMD EPYC).", "Together these used 11 vCPU-minutes."]}}